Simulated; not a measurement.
{"formula": "Fe2Pt", "space_group": "I4_1/amd", "property": "Bader charges", "method": {"name": "r²SCAN, with Bader's analysis of the density", "program": "our DFT code", "known_error": "In our tests on over 100 crystals, our DFT code's and VASP's mean charges of an element differed by 0.01 e in the median, and by about 0.3 e at most, in perchlorates, where our DFT code's match a calculation with all the electrons."}, "notes": ["Sites are numbered by element in the order of the structure's list, and are given only where an element's atoms differ by 0.05 e or more.", "A Bader charge is not an oxidation state: in a salt it's usually smaller, and in an alloy it also counts how the atoms share the space.", "Our own script averages the atoms' charges, and gives any maximum of the density on a bond between two like atoms of a non-metal or metalloid to those atoms.", "Electrons between the atoms, as in an electride, count as an atom's unless the density has a maximum there.", "The values leave out spin–orbit coupling.", "The remaining notes are on the crystal's structure and ground state.", "r²SCAN puts the magnetic metals Cr, Fe and Co too low in energy beside many of their compounds, so one that has been made can seem unstable, most of all where that element is among its competing phases.", "r²SCAN can give a metal moments that are too large, or that the real one lacks, and can choose the wrong order."], "structure": {"origin_choice": 2, "cell": {"a": 3.714, "c": 23.268}, "sites": [["Fe", "8e", 0, 0.25, 0.1241], ["Fe", "8e", 0, 0.25, 0.7903], ["Pt", "8e", 0, 0.25, 0.2937]], "relaxed_in": "r²SCAN", "starting_structure": "a calculated one from the Alexandria database"}, "values": {"mean_charges_e": {"Fe": 0.53, "Pt": -1.06}, "charges_of_unlike_sites_e": {"Fe1": 0.46, "Fe2": 0.6}, "mean_basin_volumes_Å3": {"Fe": 10.8, "Pt": 18.5}}, "ground_state": {"method": "r²SCAN", "program": "our DFT code", "energy_above_hull_meV_per_atom": 34, "magnetic_order": "ferromagnetic"}, "run_times": {"this_property": ["Our DFT code, r²SCAN single point with Bader charges (12 atoms, 675 k-points, spin-polarised): 36 s on 16 vCPUs (AMD EPYC)."]}}